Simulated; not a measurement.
{"formula": "BaZnGa", "space_group": "Imm2", "property": "plasma frequency and Fermi velocity", "method": {"name": "r²SCAN", "program": "The DFT code and BoltzTraP2 26.3.1", "known_error": "In our tests on 28 metals, its plasma frequencies missed the measured ones by 13% in the median and were mostly too high, most of all in the magnets Fe and FeSn, at 1.7 and 2.6 times the measured."}, "notes": ["BoltzTraP2 interpolated the bands from 591 irreducible k-points. The sums over the Fermi surface are at 300 K, without spin–orbit coupling. The plasma frequency is Drude's, unscreened. All electrons are taken to have one mean free path λ, which isn't calculated. Correlations that make electrons heavier are left out."], "structure": {"cell": {"a": 4.808, "b": 8.16, "c": 8.046}, "sites": [["Ba", "2a", 0, 0, 0], ["Ba", "2b", 0, 0.5, 0.0919], ["Zn", "4d", 0, 0.2001, 0.3842], ["Ga", "4d", 0, 0.3242, 0.7181]], "relaxed_in": "r²SCAN", "starting_structure": "a calculated one from the Alexandria database"}, "values": {"plasma_frequency_eV": 2.55, "rms_fermi_velocity_1e5_m_per_s": 3.93, "resistivity_times_mean_free_path_1e-16_ohm_m2": 35.2, "lowest_plasma_frequency_eV": 2.27, "highest_plasma_frequency_eV": 2.75, "resistivity_times_mean_free_path_along_best_axis_1e-16_ohm_m2": 29.7, "resistivity_times_mean_free_path_along_worst_axis_1e-16_ohm_m2": 40.5}, "ground_state": {"method": "r²SCAN", "program": "dft", "energy_above_hull_meV_per_atom": 42, "magnetic_order": "none"}, "notes_on_the_results": {"notes": ["The plasma frequency is 2.75 eV along a, 2.60 along c and 2.27 along b, with a root mean square of 2.55. On their own k-mesh, these sums have 0.42 states per eV and atom at the Fermi level.", "The resistivity times λ is 29.7 × 10⁻¹⁶ Ω m² along a, 37.0 along c and 40.5 along b, with a harmonic mean of 35.2."]}, "run_times": {"this_property": ["r²SCAN single point with band energies (6 atoms, 320 k-points, bands at 89 k-points): 26 s on 4 vCPUs (AMD EPYC).", "r²SCAN single point with band energies, 4 runs (6 atoms, 320 k-points): from 13 s (bands at 206 k-points) to 18 s (bands at 320 k-points) on 16 vCPUs (AMD EPYC), summing to 62 s.", "BoltzTraP2, band interpolation and Boltzmann transport, 3 runs (6 atoms, 4 bands): from 4 s (89 irreducible k-points) to 6 s (591 irreducible k-points) on 4 vCPUs (AMD EPYC), summing to 14 s.", "Together these used 19 vCPU-minutes."]}}